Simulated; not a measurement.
{"formula": "Hg2SeBrCl", "space_group": "C2/m", "property": "relaxed structure and formation energy", "method": {"name": "r²SCAN+rVV10", "program": "dft", "known_error": "On crystals of molecules or chains in our tests, it missed measured formation enthalpies by 0.07 eV per atom and volumes by 3% on average. Its competing phases and elements may have used any of our builds. Put on one zero, their energies agreed within 0.13 meV per atom in nine of ten, but about one magnetic run in fifty ended in another state."}, "notes": ["The values with spin–orbit coupling rest on a further run, with no atom moved. All the others leave it out.", "The hull is built from a list of measured and predicted phases of these elements, in the same method. Most of those were relaxed by a learned potential and then loosely by DFT, which in a few left the potential's cell as it was.", "A label such as Hg1 counts that element's sites, in the structure's order.", "Our list of phases has no other structure of this formula, so none was compared.", "The gap in r²SCAN+rVV10 is typically 20 to 30% too narrow, by our tests."], "structure": {"cell": {"a": 13.376, "b": 4.423, "c": 10.617, "beta": 110.63}, "sites": [["Hg", "4i", 0.0699, 0, 0.3651], ["Hg", "4i", 0.3492, 0, 0.153], ["Se", "4i", 0.454, 0, 0.769], ["Br", "4i", 0.1685, 0, 0.6292], ["Cl", "4i", 0.1599, 0, 0.0545]], "relaxed_in": "r²SCAN+rVV10", "before_relaxation": {"source": "a calculated one from the Alexandria database", "space_group": "C2/m", "cell": {"a": 13.858, "b": 4.457, "c": 11.748, "beta": 113.52}, "sites": [["Hg", "4i", 0.0613, 0, 0.3741], ["Hg", "4i", 0.3533, 0, 0.1494], ["Se", "4i", 0.4505, 0, 0.7542], ["Br", "4i", 0.1582, 0, 0.6216], ["Cl", "4i", 0.1656, 0, 0.0551]]}}, "values": {"formation_energy_eV_per_atom": -0.519, "energy_above_hull_meV_per_atom": 56, "cohesive_energy_eV_per_atom": 1.91, "band_gap_eV": 1.67, "gap_is_direct": false, "least_direct_gap_eV": 1.89, "density_g_per_cm3": 6.73, "volume_Å3_per_atom": 29.39, "magnetic_order": "none", "formation_energy_with_spin_orbit_eV_per_atom": -0.518, "band_gap_with_spin_orbit_eV": 1.65, "least_direct_gap_with_spin_orbit_eV": 1.86, "dimensions_of_bonding": 1, "is_polar": false, "nearest_neighbours_Å": {"Hg–Cl": 2.38, "Hg–Se": 2.46, "Hg–Br": 2.65}, "neighbours": {"Hg1": "2 Se at 2.59 Å and 2 Br at 2.65 and 3.21 Å [HgSe₂Br trigonal plane]", "Hg2": "3 Cl (1 at 2.38 and 2 at 3.09 Å), 1 Se at 2.46 Å and 2 Br at 3.27 Å", "Se": "3 Hg (1 at 2.46 and 2 at 2.59 Å)", "Br": "4 Hg (1 at 2.65, 1 at 3.21 and 2 at 3.27 Å)", "Cl": "3 Hg (1 at 2.38 and 2 at 3.09 Å)"}, "shortest_distances_of_other_pairs_Å": {"Hg–Hg": 3.74}, "lowest_mixture_of_other_formulas": [{"formula": "Hg3Se2Cl2", "space_group": "I2_13", "share_of_atoms": 0.7, "formation_energy_eV_per_atom": -0.589, "structure_is_from": "the Materials Project"}, {"formula": "HgBr2", "space_group": "Cmc2_1", "share_of_atoms": 0.3, "formation_energy_eV_per_atom": -0.542, "structure_is_from": "the Materials Project"}], "energy_above_that_mixture_meV_per_atom": 56}, "notes_on_the_results": {"notes": ["DFT reaches this structure both by itself and after a learned potential has taken the relaxation's first steps. No distortion of lower symmetry was looked for, except any that an order of spins or orbitals brings, so the crystal may be unstable against one.", "Through its 2 Se and 2 Br, Hg1 shares edges with 3 Hg, and corners with 4 Hg (Hg–Se/Br–Hg 117 to 128°). Through its 1 Se, 2 Br and 3 Cl, Hg2 shares edges with 6 Hg, and corners with 2 Hg (Hg–Br–Hg 128°).", "The strongest bonds, judged by their lengths, form chains, and the shortest contact between those is Hg–Cl at 3.09 Å.", "The formation energy is relative to solid Hg, trigonal Se, solid Br₂ and Cl₂ molecules.", "No moments survive from a start with parallel spins.", "The band gap is indirect, from the zone-boundary point k = (1, 0, 0) to Γ. The least direct gap lies at Γ. Here k is in the reciprocal axes of the conventional cell."]}, "run_times": {"relaxation_and_ground_state": ["The learned potential PET-MAD, first guess at the structure, which DFT may not use (10 atoms): 16 s on 4 vCPUs (AMD EPYC).", "r²SCAN+rVV10 single point, 3 runs (10 atoms): from 8 s (25 k-points) to 29 s (30 k-points, spin-polarised) on 4 vCPUs (Intel Xeon), summing to 56 s.", "r²SCAN+rVV10 relaxation, 2 runs (10 atoms): 19 s (30 k-points, 10 steps) and 20 s (144 k-points, 2 steps) on 16 vCPUs (Intel Xeon).", "r²SCAN+rVV10 relaxation, 2 runs (10 atoms, 25 k-points): 18 s (5 steps) and 33 s (8 steps) on 4 vCPUs (Intel Xeon).", "r²SCAN+rVV10 single point with band energies (10 atoms, 30 k-points, bands at 86 k-points): 12 s on 16 vCPUs (Intel Xeon).", "r²SCAN+rVV10 single point with band energies (10 atoms, 30 k-points, bands at 10 k-points): 22 s on 4 vCPUs (Intel Xeon).", "r²SCAN+rVV10+SOC single point with band energies (10 atoms, 25 k-points, bands at 12 k-points): 9 s on 16 vCPUs (Intel Xeon).", "Together these used 26 vCPU-minutes."]}}